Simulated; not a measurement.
{"property": "XPS core-level shifts at a defect", "host": "rutile SnO₂", "formula": "SnO2", "space_group": "P4_2/mnm", "defect": "Bi on a site of Sn", "symbol": "Bi_Sn(-1)", "charge": -1, "series": ["Core-level shifts of Bi in rutile SnO₂", "Core-level shifts of the host's atoms around a guest on a site of Sn in rutile SnO₂"], "method": "Every value is calculated by DFT, and not measured, in the plane-wave PAW program VASP 6.6.1. The cell has 120 sites, on a lattice from r²SCAN in our DFT code, with one mean-value k-point, a cutoff of 410 eV and the PAW files Bi_d, O and Sn_d. The start is the lowest state of this charge in an earlier search of many sites, shapes and spins, in r²SCAN and HSE06. Its relaxation is in the meta-GGA r²SCAN, as a closed shell. That state's bonds, charges and core levels are used to choose at most three atoms, within 5.5 Å of the defect. On that structure, r²SCAN, the screened hybrid HSE06 and the GGA PBEsol give each one's binding energy as the difference of two total energies (ΔSCF), without and with a whole core hole. Its electron leaves the cell, the valence electrons relax, and the atoms and the other core electrons are held. The hole has no spin, and there is no spin–orbit coupling. Such an energy holds a constant of the PAW file, so only its shift is given, from a reference in the same supercell. Our own code aligns each cell with the perfect one by its far atoms' core levels, and takes out the potential of a charged defect's images, as Kumagai and Oba's point charges (Phys. Rev. B 89, 195205) in the crystal's calculated static permittivity. Bader charges are from critic2, with the smooth valence density summed in the whole density's basins, so they can differ from all-electron ones. The warm-ups start from neutral atoms' density, which in a charged cell draws a harmless warning from VASP's mixer (BRMIX).", "definitions": "A positive shift is to a higher binding energy. It's that between two peaks of one sample, with one Fermi level, in the limit of few defects. A defect that moves the Fermi level also moves all the peaks together, which isn't counted. A charged defect's own potential is counted, with no screening by free carriers or by a nearby defect of the other sign. The initial-state part is from the Kohn–Sham core level in the ground state, and the screening part is the rest, which is negative where the electrons screen the hole better than at the reference. The final state is the one that an SCF with a closed shell reached, and there are no satellites, widths or intensities. Few atoms lie beside a dilute defect, so a shift doesn't show that its peak could be seen. A small v is a vacancy.", "lab_check": "This method missed its lab check, whose mark was a mean miss of 25%. On 36 shifts of a host's atom with one or two known bonds changed, r²SCAN's mean miss was 0.63 eV, or 56% of the measured shifts' mean size (59% in HSE06 and 52% in PBEsol). Of the 34 that were measured at 0.3 eV or more, it gave 33 the right sign and 1 almost no shift, but it gave the smaller shift of Si–H in silicon the wrong sign. All are lines of O, C, Si, Ge or As, so no metal's line was checked, and none was measured at a lone defect in a bulk crystal. They are of the same bond at a surface, at an interface or in a film, where its strain, screening and charge differ. Our shift was too large in 13 of the 14 where our defect was charged (mostly O–H), and too small in 15 of the 22 where it was neutral. On 6 shifts between two forms of a guest, mostly in heavily doped or implanted samples, r²SCAN's mean miss was 2.55 eV (89%), with every sign right. Most of that miss is from two shifts in SiO₂ between forms of opposite charge, which it made about 2.5 times too large.", "known_error": "In our tests in r²SCAN, a cell about twice as large moved 35 shifts at 16 charged defects by a mean 0.02 eV (1.5% of their mean size) and at most 0.08, and 12 shifts at 6 neutral ones by a mean 0.04 eV (6%) and at most 0.15, at a deep defect in silicon. A cutoff of 600 eV with harder PAW files for the light elements moved 20 shifts by a mean 0.01 eV (0.7%). Like atoms' core levels in the perfect cells differ by up to 0.04 eV, and mostly by under 0.01, so a shift of under 0.1 eV means little. Searching 47 defects again, with three times the random moves, found a state that was over 0.1 eV lower at 5 of their 154 stable charges (3%), all in oxides.", "notes": ["Bi's PAW file holds its 5s and 5p shells frozen. It wasn't tested, but in our tests on gas molecules such files made W's and Pt's 4f shifts 31 and 4% larger than all-electron ΔSCF's in PySCF."], "lines": [{"line": "Bi 4f", "atom": "Bi1", "which": "the defect's own Bi", "neighbours_in_r²SCAN": "6 O at 2.22 to 2.27 Å", "Bader_charge_in_r²SCAN_e": 2.08, "against": "the line of Bi_Sn(+1) in the same crystal", "note": "With the hole in the reference the lowest empty level lies only 0.06 eV in PBEsol above the highest filled one, at this k-point. So some charge may have fallen towards that hole, or another final state may lie close by, and this shift is less sure.", "shift_eV": {"r²SCAN": -2.3, "HSE06": -2.45, "PBEsol": -2.04}, "agreement_between_methods": "The three methods agree on the sign. They span 0.41 eV, or 18% of their mean size.", "parts_in_r²SCAN_eV": {"initial_state": -2.32, "screening": 0.02}, "alignment_and_images_included_in_r²SCAN_eV": -0.6, "reference_sites_in_r²SCAN": [{"neighbours": "6 O at 2.08 to 2.10 Å", "Bader_charge_e": 2.64}]}, {"line": "O 1s", "atom": "O7", "which": "the O whose bonds the defect changes most, or one of several such, which is on or near a site of its own, 2.3 Å from the nearest part of the defect", "neighbours_in_r²SCAN": "2 Sn at 2.00 to 2.01 Å and 1 Bi at 2.27 Å", "Bader_charge_in_r²SCAN_e": -1.28, "against": "the line of O in the perfect crystal", "shift_eV": {"r²SCAN": -1.02, "HSE06": -1.07, "PBEsol": -0.88}, "agreement_between_methods": "The three methods agree on the sign. They span 0.19 eV, or 19% of their mean size.", "parts_in_r²SCAN_eV": {"initial_state": -0.85, "screening": -0.17}, "alignment_and_images_included_in_r²SCAN_eV": -0.24, "reference_sites_in_r²SCAN": [{"neighbours": "3 Sn at 2.06 to 2.07 Å", "Bader_charge_e": -1.29}]}, {"line": "Sn 3d", "atom": "Sn8", "which": "of the Sn at and around the defect, the one with the largest initial-state shift, which is on or near a site of its own, 3.3 Å from the nearest part of the defect", "neighbours_in_r²SCAN": "6 O at 2.01 to 2.09 Å", "Bader_charge_in_r²SCAN_e": 2.58, "against": "the line of Sn in the perfect crystal", "shift_eV": {"r²SCAN": -0.57, "HSE06": -0.59, "PBEsol": -0.5}, "agreement_between_methods": "The three methods agree on the sign. They span 0.09 eV, or 16% of their mean size.", "parts_in_r²SCAN_eV": {"initial_state": -0.54, "screening": -0.03}, "alignment_and_images_included_in_r²SCAN_eV": -0.23, "reference_sites_in_r²SCAN": [{"neighbours": "6 O at 2.06 to 2.07 Å", "Bader_charge_e": 2.58}]}], "structure_in_r²SCAN": {"shape": "One Bi lies on a 6-fold site of Sn, with 6 O at 2.22 to 2.27 Å.", "largest_force_eV_per_Å": 0.02, "triplet_above_the_closed_shell_at_this_structure_and_k_point_eV": 1.53, "nearest_and_most_shifted_atoms": {"columns": "atom, x, y and z (Å from the defect's middle), Bader charge (e), and initial-state shift (eV; Bi 4f, O 1s and Sn 3d) from its own site in the perfect crystal, or for one of the defect's own atoms from its reference", "rows": ["Bi1 0.000 0.000 0.000 +2.08 -2.32", "O2 1.569 -1.578 0.000 -1.27 -0.70", "O3 -1.571 1.576 0.000 -1.27 -0.70", "O4 0.980 0.983 -1.795 -1.28 -0.85", "O5 0.980 0.983 1.795 -1.28 -0.85", "O6 -0.980 -0.985 -1.794 -1.28 -0.85", "O7 -0.981 -0.984 1.795 -1.28 -0.85", "Sn8 -0.001 0.000 3.255 +2.58 -0.54", "Sn9 -0.001 0.000 -3.255 +2.58 -0.54", "O10 3.272 1.438 0.000 -1.29 -0.26", "O11 -3.274 -1.439 0.000 -1.29 -0.26", "O12 1.433 3.279 0.000 -1.29 -0.23", "O13 -1.436 -3.280 0.000 -1.29 -0.23", "Sn14 2.388 2.397 -1.619 +2.57 -0.35", "Sn15 2.388 2.397 1.619 +2.57 -0.35", "Sn16 -2.389 -2.397 -1.619 +2.57 -0.35"]}, "references": {"Bi_Sn(+1)": "One Bi lies on a 6-fold site of Sn, with 6 O at 2.08 to 2.10 Å."}, "primitive_cell_Å": ["0.0000 0.0000 3.2007", "4.7596 0.0000 0.0000", "0.0000 4.7596 0.0000"], "supercell_matrix": [[-2, 2, -1], [2, -1, -2], [-2, -2, 1]], "nearest_image_Å": 12.4}, "run_times": ["r²SCAN relaxation in VASP, with core levels and a triplet's single point, 2 runs (120 atoms): 368 to 736 s each on 16 vCPUs (AMD EPYC).", "r²SCAN relaxation of the perfect cell in VASP, with core levels (120 atoms): 275 s on 16 vCPUs (AMD EPYC).", "r²SCAN single point in VASP, and its Bader charges in critic2, 3 runs (120 atoms): 166 to 260 s each on 16 vCPUs (AMD EPYC).", "r²SCAN single points without a core hole and with each, in VASP, from a semilocal warm-up, 4 runs (120 atoms): 376 to 554 s each on 16 vCPUs (AMD EPYC).", "HSE06 single point without a core hole, in VASP, from a semilocal warm-up, 3 runs (120 atoms): 693 to 902 s each on 16 vCPUs (AMD EPYC).", "HSE06 single point with a core hole, in VASP, from a semilocal warm-up, 6 runs (120 atoms): 702 to 1,626 s each on 16 vCPUs (AMD EPYC).", "PBEsol single points without a core hole and with each, in VASP, from a semilocal warm-up, 4 runs (120 atoms): 220 to 360 s each on 16 vCPUs (AMD EPYC).", "PBEsol single point without a core hole, in VASP, from a semilocal warm-up (120 atoms): 95 s on 16 vCPUs (Intel Xeon)."]}